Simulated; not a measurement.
{"formula": "Sr3Ac2UP6", "space_group": "C2/m", "property": "orbital make-up of the electronic states", "method": {"name": "r²SCAN+rVV10, with Löwdin's projections of the states", "program": "our DFT code", "known_error": "In our tests on 61 crystals, our DFT code and VASP agreed within 0.05 eV on a centre and 1 point on a share nine times in ten, but another choice of orbitals often changes a share by 10 to 60% of itself, and typically moves a centre by 0.1 eV, or by 0.3 for an early metal's d and 0.7 for a metal's p."}, "notes": ["Our DFT code projects the states on free atoms' orbitals, made orthogonal by Löwdin's method, and our own script averages over energy, so counts and shares are approximate.", "A shell's centre is the mean energy of the middle 80% of its filled states, over all its element's atoms, and its marks are the means around their 10% and 90% points. Its count includes its share of the bonds, so a formally empty shell has one too.", "In reality the 5f states of U are much changed by spin–orbit coupling and by correlation, which are left out, so their figures are only a rough guide.", "The shares of the highest filled and the lowest empty state are means over any states that are degenerate with them. Those within 0.3 eV can differ, since a flatter band nearby can outweigh that state.", "The rest of the states lies in shells that aren't named, such as most elements' outer s, or in no orbital, as between the atoms. Most metals' empty p shells aren't projected on, so their neighbours' counts and shares take in part of that weight.", "The empty d shell of Sr is projected on for the shares, and not for the counts.", "The d shells of Sr, Ac and U are wide enough to take in part of the neighbours' states, so their weight in the filled states can be too high.", "The f shell of Ac is empty in the free atom, so its count is mixed in from other states, and its weight in the filled states depends much on the projection.", "The remaining notes are on the crystal's structure and ground state.", "With spin–orbit coupling a gap in r²SCAN+rVV10 is usually too narrow, so it needn't be nearer the real one than the gap without."], "caution": "The crystal's structure or ground state is in some doubt; see the notes after the results.", "values": {"filled_shells": {"Ac 6d": {"electrons_per_atom": 2.0, "centre_eV": null, "lower_mark_eV": null, "upper_mark_eV": -0.6}, "Ac 5f": {"electrons_per_atom": 0.4, "centre_eV": -2.28, "lower_mark_eV": -8.4, "upper_mark_eV": -0.3}, "U 6d": {"electrons_per_atom": 3.0, "centre_eV": null, "lower_mark_eV": null, "upper_mark_eV": -1.1}, "U 5f": {"electrons_per_atom": 2.7, "centre_eV": -0.65, "lower_mark_eV": -1.5, "upper_mark_eV": -0.3}, "P 3p": {"electrons_per_atom": 4.1, "centre_eV": -1.23, "lower_mark_eV": -2.5, "upper_mark_eV": -0.4}}, "shares_within_0.3_eV_of_the_valence_band_top_percent": {"P 3p": 68, "Sr 4d": 13, "U 5f": 8, "Ac 5f": 4, "Ac 6d": 3, "the rest": 3}, "shares_within_0.3_eV_of_the_conduction_band_bottom_percent": {"U 5f": 87, "Ac 6d": 5, "Sr 4d": 4, "P 3p": 1, "U 6d": 1, "the rest": 1}, "shares_of_the_highest_filled_state_percent": {"P 3p": 74, "Sr 4d": 17, "Ac 5f": 6, "the rest": 3}, "shares_of_the_lowest_empty_state_percent": {"U 5f": 87, "Ac 6d": 7, "Sr 4d": 5, "the rest": 1}}, "structure": {"cell": {"a": 7.491, "b": 12.955, "c": 7.444, "beta": 109.82}, "sites": [["Sr", "2a", 0, 0, 0], ["Sr", "4g", 0, 0.3307, 0], ["Ac", "4h", 0, 0.1664, 0.5], ["U", "2d", 0, 0.5, 0.5], ["P", "4i", 0.2789, 0, 0.7219], ["P", "8j", 0.2252, 0.3504, 0.7271]], "relaxed_in": "r²SCAN+rVV10", "starting_structure": "a calculated one from the Alexandria database"}, "ground_state": {"method": "r²SCAN+rVV10", "program": "our DFT code", "energy_above_hull_meV_per_atom": 54, "magnetic_order": "none"}, "notes_on_the_results": {"notes": ["Part of Ac 6d lies far down, among the s bands, which pull its lower mark down to −8.7 eV, and can pull its centre too, which comes out at −2.60 eV, so neither is given as a value.", "Part of U 6d lies far down, among the s bands, which pull its lower mark down to −8.8 eV, and can pull its centre too, which comes out at −2.99 eV, so neither is given as a value.", "Energies are from the valence-band top, and states are counted down to −12 eV, or −17 for Ac 6d, U 6d and P 3p. A shell may have gaps between its marks, so its centre is a mean and needn't be a level. Weight in a distant band can pull a mark far out, and the centre too.", "The remaining notes are on the crystal's structure and ground state.", "At its size, the gap in r²SCAN+rVV10 is typically 20 to 40% too narrow, by our tests, and can be under half the real one."]}, "run_times": {"this_property": ["Our DFT code, r²SCAN+rVV10 single point with density of states, 2 runs (12 atoms, 100 k-points, 648-point k-mesh for the density of states): 87 to 91 s each on 16 vCPUs (Intel Xeon).", "Of these, the runs added for the analysis of the shells (methods run: r²SCAN+rVV10) used 24 vCPU-minutes.", "Of these, the runs added for the analysis of the band edges (methods run: r²SCAN+rVV10) used 23 vCPU-minutes.", "A calculation may also rest on runs that weren't added for it."]}}